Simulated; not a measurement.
{"formula": "Y2SbP", "space_group": "R-3m", "property": "electric field gradients and quadrupole couplings", "method": {"name": "r²SCAN+rVV10", "program": "dft", "known_error": "In our tests on 74 crystals, 83 quadrupole couplings of various elements lay typically 10% from the measured ones, and within 25% four times in five, though small ones can be far off."}, "notes": ["The gradients are for atoms at rest. Vzz is the tensor's principal value of largest size. A coupling is the size of eQVzz/h, for the isotope's tabulated quadrupole moment Q (Stone, IAEA, INDC(NDS)-0833, 2021).", "Spin–orbit coupling is left out, which can move the gradients at and beside Sb. In our tests it moved some heavy elements' by next to nothing, and Bi's in Bi₂Se₃ by over half."], "caution": "Some of these results are doubtful; see the notes after them.", "values": {"sites": {"Y": {"Vzz_1e21_V_per_m2": 0.17, "asymmetry": 0.0}, "Sb": {"Vzz_1e21_V_per_m2": -0.74, "asymmetry": 0.0, "Vzz_axis": "along c", "isotope": "121Sb", "quadrupole_coupling_size_MHz": 9.66, "highest_NQR_line_MHz": 2.9}, "P": {"Vzz_1e21_V_per_m2": -0.58, "asymmetry": 0.0}}}, "structure": {"cell": {"a": 4.158, "c": 20.777}, "sites": [["Y", "6c", 0, 0, 0.2422], ["Sb", "3a", 0, 0, 0], ["P", "3b", 0, 0, 0.5]], "relaxed_in": "r²SCAN+rVV10", "starting_structure": "a calculated one from the Alexandria database"}, "ground_state": {"method": "r²SCAN+rVV10", "program": "dft", "energy_above_hull_meV_per_atom": 38, "magnetic_order": "none"}, "notes_on_the_results": {"notes": ["By Löwdin's projections, Sb's p orbital along the axis of Vzz holds 1.33 electrons, and the two across it 1.31 each on average. These counts move charge from anions to cations, so they compare only between sites with like neighbours, and to about 0.03 electron. In our tests an imbalance of under 0.2 electron followed the gradient poorly.", "At Y and P, a coarser mesh of k-points may change the gradient by up to a quarter, or by 0.04 × 10²¹ V/m² where it is small."]}, "run_times": {"this_property": ["r²SCAN+rVV10 single point with electric field gradients, 2 runs (4 atoms): 8 s (4,000 k-points) and 15 s (10,976 k-points) on 16 vCPUs (AMD EPYC).", "r²SCAN+rVV10 single point (4 atoms, 2,048 k-points): 22 s on 4 vCPUs (AMD EPYC).", "Together these used 7.6 vCPU-minutes."]}}